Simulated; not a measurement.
{"formula": "PbBi6O4(PO4)4", "space_group": "P-1", "property": "Seebeck coefficient against doping and temperature", "of": {"carriers": "electrons"}, "method": {"name": "Boltzmann equation at a constant relaxation time, on r²SCAN's bands with spin–orbit coupling", "program": "The DFT code and BoltzTraP2 26.3.1", "known_error": "In our only tests with gaps over 1 eV in r²SCAN, on three oxides and TiCoSb, whose gaps reach 2.2 eV, it fell short of all 14 measured coefficients, typically by a third. Our checks add no k-points between the lines that a note describes, so a value can occasionally be off by several times what they show, above all where many bands cross near an edge, as in a supercell."}, "notes": ["Each mass is that of one parabolic band with as many electrons and the same conductivity or Seebeck coefficient.", "The values without an axis are for grains of all orientations side by side. In so low a symmetry the axes are the conductivity's principal ones, which are found anew at each doping and temperature.", "While one sign of carrier conducts, the coefficient depends on how the relaxation time changes with energy, and not on its length. The second set of values has scattering in proportion to the density of states, which in doped crystals missed measurements by more, nearly always falling short, and sometimes had the wrong sign.", "The highest power factor is sought among the dopings of 10¹⁷ to 10²¹ per cm³ that give the coefficient the carriers' own sign, and leave the Fermi level within 0.5 eV of the gap.", "Doping only moves the Fermi level in the static crystal's bands, which is crude at 10²¹ per cm³. Phonon drag and polarons are left out, and whether the crystal can be so doped or so heated isn't calculated.", "The remaining notes are on the crystal's structure and ground state.", "With spin–orbit coupling a gap in r²SCAN is usually too narrow, so it needn't be nearer the real one than the gap without."], "structure": {"cell": {"a": 6.999, "b": 7.636, "c": 9.217, "alpha": 107.31, "beta": 93.13, "gamma": 112}, "sites": [["Pb", "1a", 0, 0, 0], ["Bi", "2i", 0.1952, 0.6944, 0.6726], ["Bi", "2i", 0.3307, 0.124, 0.5088], ["Bi", "2i", 0.4378, 0.7904, 0.085], ["P", "2i", 0.0473, 0.2691, 0.7566], ["P", "2i", 0.3478, 0.4016, 0.259], ["O", "2i", 0.0458, 0.7874, 0.4157], ["O", "2i", 0.1258, 0.827, 0.1593], ["O", "2i", 0.1319, 0.2673, 0.2812], ["O", "2i", 0.1484, 0.5002, 0.8328], ["O", "2i", 0.2113, 0.178, 0.7589], ["O", "2i", 0.3266, 0.9043, 0.9], ["O", "2i", 0.3564, 0.332, 0.0857], ["O", "2i", 0.3778, 0.6232, 0.3164], ["O", "2i", 0.4437, 0.9697, 0.6339], ["O", "2i", 0.4805, 0.6219, 0.6455]], "relaxed_in": "r²SCAN", "starting_structure": "a measured one from the Crystallography Open Database"}, "values": {"net_doping_per_cm3": [1e+18, 1e+19, 1e+20, 1e+21], "seebeck_coefficient_microvolt_per_K": {"300 K": [-602, -404, -213, -60], "600 K": [-681, -483, -286, -100], "900 K": [-718, -519, -321, -125]}, "seebeck_coefficient_with_scattering_by_density_of_states_microvolt_per_K": {"300 K": [-547, -350, -158, -16], "600 K": [-630, -432, -236, -64], "900 K": [-680, -481, -284, -99]}, "seebeck_coefficient_by_axis_microvolt_per_K": {"best conducting": {"300 K": [-603, -405, -214, -58], "600 K": [-680, -482, -285, -97], "900 K": [-714, -516, -318, -120]}, "second": {"300 K": [-599, -402, -211, -56], "600 K": [-679, -481, -284, -100], "900 K": [-720, -522, -324, -132]}, "third": {"300 K": [-608, -410, -220, -79], "600 K": [-698, -499, -303, -115], "900 K": [-733, -534, -336, -138]}}, "conductivity_over_relaxation_time_1e18_per_ohm_m_s": {"300 K": [0.015, 0.15, 1.4, 9.7], "600 K": [0.01, 0.1, 1.0, 7.5], "900 K": [0.0078, 0.077, 0.76, 6.0]}, "conductivity_over_relaxation_time_by_axis_1e18_per_ohm_m_s": {"best conducting": {"300 K": [0.029, 0.28, 2.7, 19], "600 K": [0.02, 0.2, 2.0, 15], "900 K": [0.015, 0.15, 1.5, 11]}, "second": {"300 K": [0.012, 0.12, 1.1, 7.7], "600 K": [0.0084, 0.084, 0.81, 5.9], "900 K": [0.0062, 0.062, 0.61, 4.8]}, "third": {"300 K": [0.0034, 0.034, 0.33, 2.5], "600 K": [0.0027, 0.027, 0.26, 2.1], "900 K": [0.0021, 0.021, 0.21, 1.8]}}, "fermi_level_above_the_conduction_band_bottom_eV": {"300 K": [-0.12, -0.06, 0.01, 0.12], "600 K": [-0.3, -0.18, -0.06, 0.1], "900 K": [-0.5, -0.33, -0.14, 0.06]}, "conductivity_mass_in_electron_masses": {"300 K": [1.9, 1.9, 2.0, 2.9], "600 K": [2.7, 2.7, 2.8, 3.7], "900 K": [3.6, 3.6, 3.7, 4.7]}, "seebeck_mass_in_electron_masses": {"300 K": [2.3, 2.3, 2.3, 2.0], "600 K": [2.1, 2.1, 2.1, 1.8], "900 K": [1.9, 1.9, 1.9, 1.6]}, "highest_power_factor_over_relaxation_time_1e10_W_per_m_K2_s": {"300 K": 7.0, "600 K": 11, "900 K": 12}, "doping_at_that_power_factor_per_cm3": {"300 K": 2e+20, "600 K": 3e+20, "900 K": 4e+20}, "seebeck_coefficient_at_that_power_factor_microvolt_per_K": {"300 K": -156, "600 K": -185, "900 K": -194}, "gap_of_these_bands_eV": 3.4}, "ground_state": {"method": "r²SCAN", "program": "dft", "energy_above_hull_meV_per_atom": 0, "magnetic_order": "none"}, "notes_on_the_results": {"notes": ["The bands have a gap of 3.40 eV, against a gap of 3.94 eV without spin–orbit coupling.", "Within 0.3 eV of their bottom, the conduction bands have minima at the zone-boundary point k = (0.5, −0.5, 0) (one valley) and at the zone-boundary point k = (0.5, 0, 0) (one valley, 0.23 eV higher). Here k is in the reciprocal axes of the conventional cell. Valleys with a barrier of under 15 meV between them count as one. Where two bands cross, the interpolation can make the crossing look like a valley.", "The sums count the calculated bands' states within 1.2 eV of the band edges, with BoltzTraP2's limit on the Fermi function's argument (fd._FD_XMAX) set to 60. For the second set, our script finds the mean squared velocity at each energy in bins of 0.005 meV, on up to eight randomly shifted k-meshes.", "BoltzTraP2 interpolated the bands from 1,275 k-points that symmetry leaves distinct, and misses further points near the edges by about 1 meV. The crystal's lattice planes lie up to 8.6 Å apart, so each k-point near a band edge was put on a line of 16 across the zone, at right angles to those planes. As a check, the sums were repeated with lines of half as many, and with a Fourier series that is smoother from one line to the next, each time with other random shifts. That changes the given tables of Seebeck coefficients and conductivities by 1% or less, with a coefficient's size taken as at least 86 μV/K and at most 500.", "The remaining notes are on the crystal's structure and ground state.", "Without spin–orbit coupling, a wide gap in r²SCAN of an oxide of Bi is typically within about 10% of the measured edge of absorption."]}, "run_times": {"this_property": ["r²SCAN+SOC single point with band energies, 3 runs (31 atoms, 24 k-points): from 64 s (bands at 51 k-points) to 2.5 min (bands at 100 k-points) on 16 vCPUs (Intel Xeon), summing to 5.3 min.", "r²SCAN+SOC single point with band energies, 7 runs (31 atoms, 24 k-points, bands at 153 k-points): 2.8 to 15 min each on 16 vCPUs (Intel Xeon), summing to 50 min.", "BoltzTraP2, band interpolation and Boltzmann transport, 3 runs (31 atoms, 21 bands): from 30 s (639 irreducible k-points) to 48 s (1,275 irreducible k-points) on 4 vCPUs (Intel Xeon), summing to 2.0 min.", "BoltzTraP2, band interpolation and search for valleys (31 atoms, 21 bands, 210 irreducible k-points): 2 s on 4 vCPUs (AMD EPYC).", "Together these used 15 vCPU-hours."]}}